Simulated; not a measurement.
{"formula": "AgRhF5", "space_group": "C2/c", "property": "band gap", "method": {"name": "HSE06, without phonons or spin–orbit coupling", "program": "dft", "known_error": "In our one test on a magnet of a 4d or 5d metal HSE06's gap was about 2 eV wider than the measured one, and in 44 magnetic insulators of 3d metals it missed by 0.7 eV on average."}, "notes": ["The least direct gap is taken within one spin.", "HSE06's band edges were sought on its k-mesh, at points where the ground state's bands lie at or near their edges, and where its own levels pointed to a narrower gap. So a place that symmetry doesn't fix is usually taken from those bands, and is only rough.", "An atomic sphere holds only a third to three quarters of a 4d or 5d ion's spin.", "Coordinates of k are in the reciprocal axes of the conventional cell.", "The remaining notes are on the crystal's structure and ground state.", "Without a U, r²SCAN can turn an insulating oxide or halide with moments into a metal.", "r²SCAN can give a metal moments that are too large, or that the real one lacks, and can choose the wrong order."], "caution": "The crystal's structure or ground state is in some doubt; see the notes after the results.", "structure": {"cell": {"a": 7.669, "b": 7.733, "c": 7.383, "beta": 116.87}, "sites": [["Ag", "4a", 0, 0, 0], ["Rh", "4b", 0, 0.5, 0], ["F", "4e", 0, 0.4062, 0.25], ["F", "8f", 0.061, 0.2696, 0.9554], ["F", "8f", 0.2237, 0.049, 0.3565]], "relaxed_in": "r²SCAN", "starting_structure": "a guess, made by putting other elements into another crystal's structure, and relaxing or resizing it with learned potentials"}, "values": {"band_gap_eV": 0.42, "gap_type": "indirect", "valence_top_at": "near k = (0, 0.53, 0)", "conduction_bottom_at": "zone-boundary point k = (0.5, 0.5, 0)", "least_direct_gap_eV": 0.5, "least_direct_gap_at": "zone-boundary point k = (0.5, 0.5, 0)", "sizes_of_the_largest_moments_within_atomic_spheres_μB": {"Rh": 0.53}}, "ground_state": {"method": "r²SCAN", "program": "dft", "energy_above_hull_meV_per_atom": 7, "band_gap_eV": 0.0, "magnetic_order": "ferromagnetic", "kind_of_order_is_decided_in_this_method": false}, "notes_on_the_results": {"notes": ["Both edges belong to the minority spin.", "The remaining notes are on the crystal's structure and ground state.", "The magnetic order is undecided, since the lowest states are too close to rank with confidence.", "The ground state leaves out spin–orbit coupling, which is strong on Rh, and can change or remove the moments, and with them the order and any gap."]}, "run_times": {"this_property": ["HSE06 single point with band energies, 2 runs (14 atoms, 100 k-points, spin-polarised): 96 s (bands at 13 k-points) and 2.0 min (bands at 7 k-points) on 16 vCPUs (AMD EPYC).", "PBEsol+U single point, 4 runs (14 atoms, 18 k-points, spin-polarised): 9 to 15 s each on 4 vCPUs (AMD EPYC), summing to 49 s.", "PBEsol+U search for the lowest filling of the orbitals (14 atoms, 18 k-points, spin-polarised, light settings): 90 s on 4 vCPUs (AMD EPYC).", "PBEsol+U single point (14 atoms, 18 k-points, spin-polarised): 15 s on 4 vCPUs (AMD EPYC).", "HSE06 single point with band energies (14 atoms, 100 k-points, bands at 13 k-points, spin-polarised): 7.7 min on 16 vCPUs (AMD EPYC).", "Together these used 3.2 vCPU-hours."]}}